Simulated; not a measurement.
{"formula": "NiCoP4O12", "space_group": "C2/c", "property": "refractive index and optical absorption", "method": {"name": "r²SCAN+U by independent particles, moved to HSE06's gap, without excitons, local fields, phonons or spin–orbit coupling", "program": "dft", "known_error": "We have no test on magnets, and in our tests on 54 other crystals with direct gaps over 1.2 eV, it missed the refractive index measured below the gap by 3% on average."}, "notes": ["In a magnet one shift for all transitions is crude, and those within an ion's own shell, which colour many such crystals, are missing.", "The onsets share the error of HSE06's gap. In our tests on 44 magnetic insulators of 3d metals, HSE06 missed the measured gap, mostly an edge of absorption, by 0.7 eV on average, and was usually too wide.", "The remaining notes are on the crystal's structure and ground state.", "In our tests on oxides, the gap in r²SCAN with a U missed measured ones by 0.5 eV on average, and was about as often too wide as too narrow.", "r²SCAN+U can choose the wrong magnetic order, or give one to a crystal that really has none."], "structure": {"cell": {"a": 11.72, "b": 8.29, "c": 9.875, "beta": 118.26}, "sites": [["Ni", "4c", 0.25, 0.25, 0], ["Co", "4e", 0, 0.5549, 0.25], ["P", "8f", 0.0092, 0.2365, 0.4761], ["P", "8f", 0.1962, 0.0074, 0.697], ["O", "8f", 0.0346, 0.3802, 0.4079], ["O", "8f", 0.0503, 0.2547, 0.9181], ["O", "8f", 0.0766, 0.1105, 0.1561], ["O", "8f", 0.1424, 0.1409, 0.5646], ["O", "8f", 0.2025, 0.4162, 0.8249], ["O", "8f", 0.2343, 0.0773, 0.8491]], "relaxed_in": "r²SCAN+U (U = 2.4 eV on Ni and 2.3 eV on Co)", "starting_structure": "a calculated one from the Alexandria database"}, "values": {"refractive_index_at_long_wavelengths": 1.64, "electronic_permittivity": 2.7, "refractive_index_at_589_nm": 1.66, "refractive_index_at_589_nm_by_polarisation": {"nearly perpendicular to the bc plane": 1.65, "along b": 1.66, "at 9° from c": 1.67}, "birefringence_at_long_wavelengths": 0.024, "birefringence_at_589_nm": 0.025, "abbe_number": 70, "onset_of_direct_absorption_at_1_per_μm_eV": 5.98, "onset_above_band_gap_eV": 0.93, "onset_of_direct_absorption_at_10_per_μm_eV": 6.96, "direct_absorption_at_589_nm_per_μm": 0, "efficiency_of_an_ideal_solar_cell_0.5_μm_thick_by_direct_absorption_percent": 0.0}, "ground_state": {"method": "r²SCAN+U", "program": "dft", "energy_above_hull_meV_per_atom": 0, "magnetic_order": "antiferromagnetic"}, "notes_on_the_results": {"notes": ["Every transition is moved up by 1.12 eV, which makes the least direct gap 5.05 eV, as in HSE06. That is also its band gap.", "The transition across r²SCAN+U's least direct gap is forbidden or nearly so: its Kane energy 2|p|²/m is under 0.01 eV. No transition at that point up to 3.0 eV higher has a mean Kane energy of 1 eV.", "Direct absorption that is under 1 per μm, but can still matter in a thick piece, begins at the least direct gap of 5.05 eV.", "Some polarisation reaches 1 per μm at 5.36 eV, and each has done so by 5.56 eV. But they don't all reach it at once until 6.09 eV.", "Up to 12 eV, the mean ε₂, smoothed, has peaks of 0.44 at 6.9 eV and 3.3 at 11.2 eV.", "The mean indices, the absorption, its onsets and the efficiency are from n and k averaged over the three principal polarisations, whose permittivities are the eigenvalues of the complex tensor. The electronic permittivity is the mean of those eigenvalues in the static limit, and so needn't be the mean index squared."]}, "run_times": {"this_property": ["HSE06 single point with band energies (72 atoms, 8 k-points, bands at 7 k-points, spin-polarised): 3.2 min on 32 vCPUs (AMD EPYC).", "r²SCAN+U single point with independent-particle optics (72 atoms, 60 k-points, 231 empty bands, spin-polarised): 39 min on 32 vCPUs (AMD EPYC).", "r²SCAN+U single point with independent-particle optics (72 atoms, 60 k-points, 1 k-point for the optics, 155 empty bands, spin-polarised): 7.1 min on 16 vCPUs (AMD EPYC).", "Together these used 25 vCPU-hours."]}}